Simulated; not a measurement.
{"series": "Core levels after adsorption of TiCl4 on Ru(0001)", "what_changes": "how the surface is ended", "about": "These values are gathered from the members' own records, and the series may have further members that aren't given here. A pair of members is compared in the methods that have both. The methods disagree on it if two put it in opposite orders, each by more than any stated margin, and it's otherwise too close to tell if one is within that margin. Signs are counted likewise. A percentage is null where the mean size is within the margin. Agreement between methods doesn't show that they're right.", "quantities": [{"quantity": "Ti 2p3/2 binding energy from the Fermi level, in eV", "methods_and_checks": ["Plane-wave PAW DFT in VASP 6.6.1, as the difference of total energies with and without a core hole, corrected on a surface for the hole's periodic images. Each functional takes the same structure, which r²SCAN+rVV10 in our DFT code relaxed, mostly from a learned potential's proposal. Each element's binding energies are tied to one measured line, so the functionals' agreement on their size shows little, and it's their changes between members that test them. The runs have a frozen core, and on our test molecules r²SCAN's 2p shifts of Al, Si, P and S were on average 6 to 7% larger than all-electron PySCF's, by up to 0.6 eV, and some metals' were off by as large a share or more. A small shift whose initial- and final-state parts nearly cancel can be off by a larger one. A member with unlike atoms of an element gives the sort that its note names. Unless the quantity names an element, that atom can be of another element from one member to the next, as the one that binds comes first. Outside metals each face has its own zero, its vacuum level, so a change of binding energy between faces includes that of their potentials, and spectra wouldn't show it as it stands. Members can differ in their site and coverage, and their own records have the known errors."], "members": [{"member": "bare Ru(0001)", "note": "2p3/2 of Ti in TiCl4, bonded to 4 Cl, and to Ru of the surface; its own record has a doubt; its sort is unchecked against measurements. The runs have no spin, and for such a Ti cases with and without spin compare poorly.", "RPBE": 454.54, "PBEsol": 454.51}, {"member": "Ru(0001), with a quarter layer of O in hcp hollows (2×2)", "note": "2p3/2 of Ti in TiCl4, bonded to 4 Cl, and to O and Ru of the surface; its own record has a doubt; its sort is unchecked against measurements. The runs have no spin, and for such a Ti cases with and without spin compare poorly.", "RPBE": 455.34, "PBEsol": 455.28}]}, {"quantity": "shift from free TiCl4's Ti bonded to 4 Cl, in eV", "methods_and_checks": ["Plane-wave PAW DFT in VASP 6.6.1, as the difference of total energies with and without a core hole, corrected on a surface for the hole's periodic images. Each functional takes the same structure, which r²SCAN+rVV10 in our DFT code relaxed, mostly from a learned potential's proposal. Each element's binding energies are tied to one measured line, so the functionals' agreement on their size shows little, and it's their changes between members that test them. The runs have a frozen core, and on our test molecules r²SCAN's 2p shifts of Al, Si, P and S were on average 6 to 7% larger than all-electron PySCF's, by up to 0.6 eV, and some metals' were off by as large a share or more. A small shift whose initial- and final-state parts nearly cancel can be off by a larger one. A member with unlike atoms of an element gives the sort that its note names. Unless the quantity names an element, that atom can be of another element from one member to the next, as the one that binds comes first. Outside metals each face has its own zero, its vacuum level, so a change of binding energy between faces includes that of their potentials, and spectra wouldn't show it as it stands. Members can differ in their site and coverage, and their own records have the known errors."], "members": [{"member": "bare Ru(0001)", "note": "2p3/2 of Ti in TiCl4, bonded to 4 Cl, and to Ru of the surface; counted from free TiCl4's Ti bonded to 4 Cl; its own record has a doubt; its sort is unchecked against measurements. The runs have no spin, and for such a Ti cases with and without spin compare poorly.", "RPBE": -5.19, "PBEsol": -4.87}, {"member": "Ru(0001), with a quarter layer of O in hcp hollows (2×2)", "note": "2p3/2 of Ti in TiCl4, bonded to 4 Cl, and to O and Ru of the surface; counted from free TiCl4's Ti bonded to 4 Cl; its own record has a doubt; its sort is unchecked against measurements. The runs have no spin, and for such a Ti cases with and without spin compare poorly.", "RPBE": -4.24, "PBEsol": -3.97}]}, {"quantity": "Cl 2p3/2 binding energy from the Fermi level, in eV", "methods_and_checks": ["Plane-wave PAW DFT in VASP 6.6.1, as the difference of total energies with and without a core hole, corrected on a surface for the hole's periodic images. Each functional takes the same structure, which r²SCAN+rVV10 in our DFT code relaxed, mostly from a learned potential's proposal. Each element's binding energies are tied to one measured line, so the functionals' agreement on their size shows little, and it's their changes between members that test them. The runs have a frozen core, and on our test molecules r²SCAN's 2p shifts of Al, Si, P and S were on average 6 to 7% larger than all-electron PySCF's, by up to 0.6 eV, and some metals' were off by as large a share or more. A small shift whose initial- and final-state parts nearly cancel can be off by a larger one. A member with unlike atoms of an element gives the sort that its note names. Unless the quantity names an element, that atom can be of another element from one member to the next, as the one that binds comes first. Outside metals each face has its own zero, its vacuum level, so a change of binding energy between faces includes that of their potentials, and spectra wouldn't show it as it stands. Members can differ in their site and coverage, and their own records have the known errors."], "members": [{"member": "bare Ru(0001)", "note": "2p3/2 of Cl in TiCl4, bonded to Ti, and to 2 Ru of the surface; its sort is unchecked against measurements", "r²SCAN": 198.93, "RPBE": 198.96, "PBEsol": 199.0}, {"member": "Ru(0001), with a quarter layer of O in hcp hollows (2×2)", "note": "2p3/2 of Cl in TiCl4, bonded to Ti, and to 3 Ru of the surface; its own record has a doubt; its sort is unchecked against measurements", "r²SCAN": 198.86, "RPBE": 198.9, "PBEsol": 198.96}], "agreement": {"margin": 0.1, "all methods": {"on_each_member's_sign": {"agree": 2, "disagree": 0}, "on_each_pair's_order": {"agree": 0, "disagree": 0, "too_close_to_tell": 1}}, "RPBE against r²SCAN": {"on_each_member's_sign": {"agree": 2, "disagree": 0}, "on_each_pair's_order": {"agree": 0, "disagree": 0, "too_close_to_tell": 1}, "mean_difference": 0.035, "mean_absolute_difference_as_percent_of_the_mean_size": 0.0, "mean_absolute_difference_in_changes_between_members_as_percent_of_their_mean_size": null}, "PBEsol against r²SCAN": {"on_each_member's_sign": {"agree": 2, "disagree": 0}, "on_each_pair's_order": {"agree": 0, "disagree": 0, "too_close_to_tell": 1}, "mean_difference": 0.085, "mean_absolute_difference_as_percent_of_the_mean_size": 0.0, "mean_absolute_difference_in_changes_between_members_as_percent_of_their_mean_size": null}}}, {"quantity": "shift from free TiCl4's Cl bonded to Ti, in eV", "methods_and_checks": ["Plane-wave PAW DFT in VASP 6.6.1, as the difference of total energies with and without a core hole, corrected on a surface for the hole's periodic images. Each functional takes the same structure, which r²SCAN+rVV10 in our DFT code relaxed, mostly from a learned potential's proposal. Each element's binding energies are tied to one measured line, so the functionals' agreement on their size shows little, and it's their changes between members that test them. The runs have a frozen core, and on our test molecules r²SCAN's 2p shifts of Al, Si, P and S were on average 6 to 7% larger than all-electron PySCF's, by up to 0.6 eV, and some metals' were off by as large a share or more. A small shift whose initial- and final-state parts nearly cancel can be off by a larger one. A member with unlike atoms of an element gives the sort that its note names. Unless the quantity names an element, that atom can be of another element from one member to the next, as the one that binds comes first. Outside metals each face has its own zero, its vacuum level, so a change of binding energy between faces includes that of their potentials, and spectra wouldn't show it as it stands. Members can differ in their site and coverage, and their own records have the known errors."], "members": [{"member": "bare Ru(0001)", "note": "2p3/2 of Cl in TiCl4, bonded to Ti, and to 2 Ru of the surface; counted from free TiCl4's Cl bonded to Ti; its sort is unchecked against measurements", "r²SCAN": -2.05, "RPBE": -2.09, "PBEsol": -1.86}, {"member": "Ru(0001), with a quarter layer of O in hcp hollows (2×2)", "note": "2p3/2 of Cl in TiCl4, bonded to Ti, and to 3 Ru of the surface; counted from free TiCl4's Cl bonded to Ti; its own record has a doubt; its sort is unchecked against measurements", "r²SCAN": -1.95, "RPBE": -1.99, "PBEsol": -1.76}], "agreement": {"margin": 0.1, "all methods": {"on_each_member's_sign": {"agree": 2, "disagree": 0}, "on_each_pair's_order": {"agree": 0, "disagree": 0, "too_close_to_tell": 1}}, "RPBE against r²SCAN": {"on_each_member's_sign": {"agree": 2, "disagree": 0}, "on_each_pair's_order": {"agree": 0, "disagree": 0, "too_close_to_tell": 1}, "mean_difference": -0.04, "mean_absolute_difference_as_percent_of_the_mean_size": 2.0, "mean_absolute_difference_in_changes_between_members_as_percent_of_their_mean_size": null}, "PBEsol against r²SCAN": {"on_each_member's_sign": {"agree": 2, "disagree": 0}, "on_each_pair's_order": {"agree": 0, "disagree": 0, "too_close_to_tell": 1}, "mean_difference": 0.19, "mean_absolute_difference_as_percent_of_the_mean_size": 9.5, "mean_absolute_difference_in_changes_between_members_as_percent_of_their_mean_size": null}}}, {"quantity": "shift from the substrate's own line, of a surface atom that the species has changed, in eV", "methods_and_checks": ["Plane-wave PAW DFT in VASP 6.6.1, as the difference of total energies with and without a core hole, corrected on a surface for the hole's periodic images. Each functional takes the same structure, which r²SCAN+rVV10 in our DFT code relaxed, mostly from a learned potential's proposal. Each element's binding energies are tied to one measured line, so the functionals' agreement on their size shows little, and it's their changes between members that test them. The runs have a frozen core, and on our test molecules r²SCAN's 2p shifts of Al, Si, P and S were on average 6 to 7% larger than all-electron PySCF's, by up to 0.6 eV, and some metals' were off by as large a share or more. A small shift whose initial- and final-state parts nearly cancel can be off by a larger one. A member with unlike atoms of an element gives the sort that its note names. Unless the quantity names an element, that atom can be of another element from one member to the next, as the one that binds comes first. Outside metals each face has its own zero, its vacuum level, so a change of binding energy between faces includes that of their potentials, and spectra wouldn't show it as it stands. Members can differ in their site and coverage, and their own records have the known errors."], "members": [{"member": "bare Ru(0001)", "note": "3d5/2 of surface Ru bonded to 9 Ru, and to Ti of the species; its sort is unchecked against measurements", "r²SCAN": -0.47, "RPBE": -0.45, "PBEsol": -0.46}, {"member": "Ru(0001), with a quarter layer of O in hcp hollows (2×2)", "note": "3d5/2 of surface Ru bonded to 9 Ru, and to Cl of the species; its own record has a doubt; its sort is unchecked against measurements", "r²SCAN": -0.27, "RPBE": -0.24, "PBEsol": -0.22}], "agreement": {"margin": 0.1, "all methods": {"on_each_member's_sign": {"agree": 2, "disagree": 0}, "on_each_pair's_order": {"agree": 1, "disagree": 0}}, "RPBE against r²SCAN": {"on_each_member's_sign": {"agree": 2, "disagree": 0}, "on_each_pair's_order": {"agree": 1, "disagree": 0}, "mean_difference": 0.025, "mean_absolute_difference_as_percent_of_the_mean_size": 6.8, "mean_absolute_difference_in_changes_between_members_as_percent_of_their_mean_size": 5.0}, "PBEsol against r²SCAN": {"on_each_member's_sign": {"agree": 2, "disagree": 0}, "on_each_pair's_order": {"agree": 1, "disagree": 0}, "mean_difference": 0.03, "mean_absolute_difference_as_percent_of_the_mean_size": 8.1, "mean_absolute_difference_in_changes_between_members_as_percent_of_their_mean_size": 20.0}}}]}